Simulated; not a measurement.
{"formula": "Ba3TaAs3O", "space_group": "Pnma", "property": "relaxed structure and formation energy", "method": {"name": "r²SCAN+rVV10", "program": "dft", "known_error": "On compounds with a large volume per atom in our tests, it missed measured formation enthalpies by 0.06 eV per atom and volumes by 1.7% on average. Its competing phases and elements may have used any of our builds. Put on one zero, their energies agreed within 0.13 meV per atom in nine of ten, but about one magnetic run in fifty ended in another state."}, "notes": ["A learned potential took the relaxation's first steps, and DFT finished it. No distortion of lower symmetry was looked for, except any that an order of spins or orbitals brings, so the crystal may be unstable against one.", "The values with spin–orbit coupling rest on a further run, with no atom moved. All the others leave it out.", "The hull is built from a list of measured and predicted phases of these elements, in the same method. Most of those were relaxed by a learned potential and then loosely by DFT, which in a few left the potential's cell as it was.", "In our tests the cohesive energies of 22 transition metals missed by 0.4 eV per atom on average, and a compound carries its elements' errors in proportion.", "A label such as Ba1 counts that element's sites, in the structure's order.", "The formation energy is relative to bcc Ba, bcc Ta, grey As and O₂ molecules.", "Our list of phases has no other structure of this formula, so none was compared.", "The gap in r²SCAN+rVV10 is typically 20 to 30% too narrow, by our tests."], "values": {"formation_energy_eV_per_atom": -1.703, "energy_above_hull_meV_per_atom": 0, "cohesive_energy_eV_per_atom": 5.08, "band_gap_eV": 1.33, "gap_is_direct": false, "least_direct_gap_eV": 1.36, "density_g_per_cm3": 5.47, "volume_Å3_per_atom": 31.62, "magnetic_order": "none", "formation_energy_with_spin_orbit_eV_per_atom": -1.703, "band_gap_with_spin_orbit_eV": 1.31, "least_direct_gap_with_spin_orbit_eV": 1.33, "dimensions_of_bonding": 3, "is_polar": false, "nearest_neighbours_Å": {"Ta–O": 1.86, "Ta–As": 2.46, "Ba–O": 2.65}, "neighbours": {"Ba1": "1 O at 2.67 Å and 5 As at 3.22 to 3.40 Å [BaOAs₅ octahedron, angles 67 to 116°]", "Ba2": "1 O at 2.65 Å and 5 As at 3.29 to 3.55 Å [BaOAs₅ octahedron, angles 68 to 111°]", "Ta": "1 O at 1.86 Å and 3 As (1 at 2.46 and 2 at 2.47 Å) [TaOAs₃, with angles of 103, 105, 110 and 122°]", "As1": "1 Ta at 2.46 Å and 5 Ba at 3.22 to 3.38 Å", "As2": "1 Ta at 2.47 Å and 5 Ba at 3.33 to 3.55 Å", "O": "1 Ta at 1.86 Å and 3 Ba (2 at 2.65 and 1 at 2.67 Å)"}, "shortest_distances_of_other_pairs_Å": {"Ba–Ta": 3.74}, "lowest_mixture_of_other_formulas": [{"formula": "Ba5As4", "space_group": "Cmce", "share_of_atoms": 0.45, "formation_energy_eV_per_atom": -1.375, "structure_is_by_analogy": true}, {"formula": "Ba2TaAs3", "space_group": "Cmcm", "share_of_atoms": 0.25, "formation_energy_eV_per_atom": -1.107, "structure_is_by_analogy": true}, {"formula": "Ba5Ta4O15", "space_group": "P-3m1", "share_of_atoms": 0.2, "formation_energy_eV_per_atom": -3.383, "structure_is_from": "the Materials Project"}, {"formula": "TaAs", "space_group": "I4_1md", "share_of_atoms": 0.1, "formation_energy_eV_per_atom": -0.661, "structure_is_from": "the Materials Project"}], "energy_above_that_mixture_meV_per_atom": -65}, "structure": {"cell": {"a": 6.747, "b": 11.113, "c": 13.498}, "sites": [["Ba", "4c", 0.2228, 0.25, 0.1267], ["Ba", "8d", 0.2433, 0.546, 0.3681], ["Ta", "4c", 0.162, 0.25, 0.545], ["As", "4c", 0.2238, 0.25, 0.3656], ["As", "8d", 0.2355, 0.5558, 0.1169], ["O", "4c", 0.3864, 0.25, 0.9464]], "relaxed_in": "r²SCAN+rVV10", "before_relaxation": {"source": "a measured one from the Crystallography Open Database", "space_group": "Pnma", "cell": {"a": 6.722, "b": 11.088, "c": 13.475}, "sites": [["Ba", "4c", 0.222, 0.25, 0.1263], ["Ba", "8d", 0.2416, 0.5457, 0.368], ["Ta", "4c", 0.1621, 0.25, 0.5447], ["As", "4c", 0.224, 0.25, 0.365], ["As", "8d", 0.2338, 0.5556, 0.1166], ["O", "4c", 0.386, 0.25, 0.9459]]}}, "measured": ["Measured at an unlisted temperature: a = 6.722 Å, b = 11.088 Å and c = 13.475 Å (Derrien et al., Acta Crystallographica C, 1999; COD 2009230). The relaxed volume is 0.8% larger. In the measured cell, the relaxed fractional coordinates put every atom within 0.02 Å of its measured place."], "notes_on_the_results": {"notes": ["Through its 5 As and 1 O, Ba1 shares edges with 10 Ba and 1 Ta, and corners with 2 Ba (Ba–As–Ba 176°) and 4 Ta. Through its 5 As and 1 O, Ba2 shares edges with 8 Ba and 2 Ta, and corners with 6 Ba (Ba–O/As–Ba 118 to 175°) and 2 Ta. Through its 3 As and 1 O, Ta shares edges with 5 Ba, and corners with 8 Ba.", "The relaxed crystal is itself among the listed phases, one from the Materials Project, and the Materials Project or the COD lists a sample in its space group.", "No moments survive from a start with parallel spins.", "The band gap is indirect, from Γ to a point near k = (0, 0.37, 0.16). At their nearest, the two edges' k-points lie 0.22 Å⁻¹ apart. The least direct gap lies at a point near k = (0, 0.33, 0). Here k is in the reciprocal axes of the conventional cell."]}, "run_times": {"relaxation_and_ground_state": ["The learned potential PET-MAD, first guess at the structure, which DFT may not use (32 atoms): 11 s on 4 vCPUs (AMD EPYC).", "r²SCAN+rVV10 single point, 2 runs (32 atoms): 19 s (8 k-points, spin-polarised) and 29 s (54 k-points) on 16 vCPUs (AMD EPYC).", "r²SCAN+rVV10 single point (32 atoms, 8 k-points): 30 s on 4 vCPUs (AMD EPYC).", "r²SCAN+rVV10 relaxation (32 atoms, 8 k-points, 6 steps): 22 s on 16 vCPUs (AMD EPYC).", "r²SCAN+rVV10 single point with band energies, 3 runs (32 atoms, 8 k-points): from 26 s (bands at 27 k-points) to 29 s (bands at 28 k-points) on 16 vCPUs (AMD EPYC), summing to 82 s.", "r²SCAN+rVV10+SOC single point with band energies (32 atoms, 8 k-points, bands at 15 k-points): 65 s on 16 vCPUs (AMD EPYC).", "Together these used 61 vCPU-minutes."]}}